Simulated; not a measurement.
{"formula": "HfCoCuAl", "space_group": "P-3m1", "property": "orbital make-up of the electronic states", "method": {"name": "r²SCAN, with Löwdin's projections of the states", "program": "our DFT code", "known_error": "In our tests on 61 crystals, our DFT code and VASP agreed within 0.05 eV on a centre and 1 point on a share nine times in ten, but another choice of orbitals often changes a share by 10 to 60% of itself, and typically moves a centre by 0.1 eV, or by 0.3 for an early metal's d and 0.7 for a metal's p."}, "notes": ["Our DFT code projects the states on free atoms' orbitals, made orthogonal by Löwdin's method, and our own script averages over energy, so counts and shares are approximate.", "A shell's centre is the mean energy of the middle 80% of its filled states, over all its element's atoms, and its marks are the means around their 10% and 90% points. Its count includes its share of the bonds, so a formally empty shell has one too.", "Energies are from the Fermi level, and states are counted down to −12 eV, or −17 for Hf 5d and Al 3p. A shell may have gaps between its marks, so its centre is a mean and needn't be a level. Weight in a distant band can pull a mark far out, and the centre too.", "Densities of states are of both spins, and are converged to about 5%, except beside narrow peaks and in dips. Those at the Fermi level are averaged over about 0.1 eV, so beside a steep edge they take in its tail.", "The rest of the states lies in shells that aren't named, such as most elements' outer s, or in no orbital, as between the atoms. Most metals' empty p shells aren't projected on, so their neighbours' counts and shares take in part of that weight.", "These states are calculated without spin–orbit coupling, which would split Hf 5d.", "The remaining notes are on the crystal's structure and ground state.", "r²SCAN puts the magnetic metals Cr, Fe and Co too low in energy beside many of their compounds, so one that has been made can seem unstable, most of all where that element is among its competing phases.", "r²SCAN can give a metal moments that are too large, or that the real one lacks, and can choose the wrong order."], "values": {"filled_shells": {"Hf 5d": {"electrons_per_atom": 3.2, "centre_eV": -2.39, "lower_mark_eV": -5.4, "upper_mark_eV": -0.5}, "Co 3d": {"electrons_per_atom": 7.9, "centre_eV": -1.9, "lower_mark_eV": -3.5, "upper_mark_eV": -0.7}, "Cu 3d": {"electrons_per_atom": 9.7, "centre_eV": -3.72, "lower_mark_eV": -4.6, "upper_mark_eV": -2.6}, "Al 3p": {"electrons_per_atom": 2.6, "centre_eV": -3.12, "lower_mark_eV": -6.2, "upper_mark_eV": -0.5}}, "states_at_the_fermi_level_per_eV_per_atom": 0.48, "mean_states_per_eV_per_atom_in_ranges_from_the_fermi_level": {"−1.5 to 0 eV": 0.94, "−0.3 to 0 eV": 0.5, "0 to 0.3 eV": 0.42, "0 to 1.5 eV": 0.38}, "shares_at_the_fermi_level_percent": {"Co 3d": 31, "Hf 5d": 30, "Al 3p": 22, "Cu 3d": 4, "the rest": 12}, "states_at_the_fermi_level_per_eV_per_atom_of_its_element": {"Hf 5d": 0.58, "Co 3d": 0.59, "Cu 3d": 0.083, "Al 3p": 0.42}}, "structure": {"cell": {"a": 4.129, "c": 7.951}, "sites": [["Hf", "2d", "1/3", "2/3", 0.2349], ["Co", "2d", "1/3", "2/3", 0.9071], ["Cu", "2d", "1/3", "2/3", 0.5836], ["Al", "1a", 0, 0, 0], ["Al", "1b", 0, 0, 0.5]], "relaxed_in": "r²SCAN", "starting_structure": "a calculated one from the Open Quantum Materials Database"}, "ground_state": {"method": "r²SCAN", "program": "our DFT code", "energy_above_hull_meV_per_atom": 87, "magnetic_order": "antiferromagnetic"}, "notes_on_the_results": {"notes": ["Within 1.5 eV of the Fermi level the density of states, per eV and atom and averaged over about 0.1 eV, is highest (1.33) at the lower end of that range. Within 1.5 eV of the Fermi level it is lowest (0.28) at +0.85 eV."]}, "run_times": {"this_property": ["Our DFT code, r²SCAN single point with density of states (32 atoms, 5×5×5 k-mesh, 9×9×9 k-mesh for the density of states, spin-polarised): 6.2 min on 16 vCPUs (AMD EPYC)."]}}